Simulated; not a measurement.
{"material": "A free film of polar orthorhombic (Pmn2₁) HfO2 with (110) faces, 5 layers of cations thick, at its crystal's own lattice, bare", "series": ["A free film of HfO2 with faces that come from the fluorite cube's {111}, 5 layers of cations thick, at its crystal's own lattice, bare. What changes is the phase and its face.", "A free film of HfO2, about 1.5 nm thick, at its crystal's own lattice, bare. What changes is the phase and its face.", "A free film of polar orthorhombic (Pmn2₁) HfO2 with (110) faces, at its crystal's own lattice, bare. What changes is the thickness.", "A free film of polar orthorhombic (Pmn2₁) HfO2 with (110) faces, 5 layers of cations thick, bare. What changes is the strain.", "A free film of polar orthorhombic (Pmn2₁) HfO2 with (110) faces, 5 layers of cations thick, at its crystal's own lattice, with both faces ended alike. What changes is the ending."], "method": "Plane-wave PAW DFT in VASP 6.6.1, with static nuclei and a 600 eV cutoff, on a neutral periodic film of Hf20O40 with 14 Å of vacuum and a dipole correction. It was cut from the crystal's r²SCAN+rVV10 structure (indexed on a cell of 3.406, 5.131 and 3.787 Å at 90.0°, 90.0° and 90.0°), with a face of 7.230 × 7.230 Å at 63.2°. Energies are on a 1×2 k-mesh that is shifted off Γ. Levels are on a 2×2 one with Γ, which can miss a band's edge, and so are HSE06's energies, as differences from r²SCAN+rVV10's. One-shot HSE06 is HSE06's energy and levels on r²SCAN+rVV10's orbitals, without self-consistency. There is no vibrational energy, substrate or electrode. The learned potential PET-MAD, with an electrostatic term of ours, relaxed 267 arrangements of a face on 1 cut between the layers of cations, with the inside held, and then 24 whole films. It also relaxed 2 starts made from the forms that like films take at another thickness or strain, in a smaller cell or in a like compound. With steps from PET-MAD, r²SCAN+rVV10 relaxed 3 structures, and this is the lowest that keeps the phase. The others ended +0.12 and +0.24 eV from it. No larger cell was searched, and no other phase unless this film or a like one fell into it. Every atom was free, with no symmetry. The other functionals' values are single points on that structure and on its crystal's. By our own marks, a film keeps its phase if at most a twentieth of its middle layers' bonds break, as few are new, and as vectors they lie within 0.35 Å of the crystal's on average. A bond that moves by over 1.2 Å counts as broken.", "known_errors": ["r²SCAN+rVV10's bare surface energies, as means over Wulff shapes, against 17 measured on oxides, nearly all by calorimetry on powders: 28% off on average (our mark is 25%), and 7 are too large in size; the changes between them are 79% off (mark 50%), and 37 of 49 go the right way. This missed our marks. The measurements disagree too: monoclinic ZrO2 has 3.45 J/m² by its heat of solution (Radha et al., 2009), and 1.93 by that of adsorbing water (Drazin and Castro, 2015).", "r²SCAN+rVV10's shifts of the outer atoms, against 18 from diffraction on TiO2, Al2O3, MgO and ZnO: 64% off on average (our mark is 40%), and 12 are too large in size; 16 of 18 have the right sign. This missed our marks.", "The crystals' ionisation energies in HSE06, one-shot or self-consistent, against 9 from photoemission on oxides and GaN: 7% off on average (our mark is 10%), and 3 are too large in size; the changes between them are 71% off (mark 50%), and 24 of 27 go the right way. This missed our marks.", "A search with twice the effort, from another seed, found a lower form, by over 0.02 J/m², in 0 of 40 bare films that keep their phase. The largest gain was 0.00 J/m², or 0% of their mean surface energy.", "The records give the forms so found, but a film with no such start may have missed as much.", "In PBEsol, Quantum ESPRESSO's energies for each area differ from VASP's by 1.1% on average, in 82 of our bare films.", "On average over the 348 of our bare HfO2 films that had both, one-shot HSE06 differs from self-consistent HSE06 by 0.3% in the energy for each area, +0.05 eV (+0.6%) in the ionisation energy and +0.13 eV (+2.5%) in the gap.", "Another code, our DFT code, with its own PAW files, puts the polar, antipolar and tetragonal crystals' r²SCAN+rVV10 energies over the monoclinic's within 2.1 meV per cation of VASP's, and within 3.5%."], "thickness_at_the_crystal's_density_nm": 1.42, "r²SCAN+rVV10_phase": "Of the 56 bonds that its middle has as cut, it has broken 0, and it has made 0 new. As vectors they lie 0.01 Å from the crystal's. The coordination there is 6.7. So it keeps its phase.", "energies": {"about": "The film's energy over that of its crystal, for the area of its two faces, so it's their mean.", "surface_energy_J_per_m2": {"r²SCAN+rVV10": 1.659, "r²SCAN": 1.413, "PBEsol": 1.336, "LDA": 1.579, "one-shot HSE06": 1.291, "spread_as_percent_of_the_main_value": 22}, "the_compound's_usual_phase": "monoclinic (P2₁/c)", "the_film's_energy_over_that_phase's_crystal_meV_per_cation": {"r²SCAN+rVV10": 593.0, "r²SCAN": 536.4, "PBEsol": 504.2, "LDA": 560.7, "one-shot HSE06": 512.1}, "its_own_crystal's_part_of_that_meV_per_cation": {"r²SCAN+rVV10": 109.9, "r²SCAN": 125.0, "PBEsol": 115.1, "LDA": 101.0, "one-shot HSE06": 136.2}}, "r²SCAN+rVV10_stress": {"about": "The film's stress beyond its crystal's, as the mean of its two faces. It's positive where a face would shrink, and x is along the cell's first axis.", "surface_stress_N_per_m": {"xx": 5.13, "yy": 4.41, "xy": 0.69}}, "r²SCAN+rVV10_polarisation": {"cations'_mean_shift_against_the_anions_along_x_y_and_the_normal_A": {"in_the_crystal": [0.164, -0.267, 0.0], "in_the_film's_middle": [0.166, -0.27, 0.0]}, "about_that_shift": "The film's is the crystal's, plus the mean change in each middle cation's offset from the centre of the 8 anions that are its nearest in the unstrained crystal. ", "that_shift_in_the_middle_along_the_crystal's_as_percent_of_it": 101}, "levels_eV": {"the_top's_vacuum_over_the_bottom's": {"r²SCAN+rVV10": 0.0, "r²SCAN": 0.0, "PBEsol": 0.0, "LDA": 0.0}, "about_the_edges": "Against the vacuum beside each face. The film's own edges are its last filled and first empty levels, wherever in the film they lie. The crystal's edges are those of the bulk, placed by the mean potential at the middle layers' cations, so they leave out surface states and confinement.", "the_film's_own_edges": {"r²SCAN+rVV10": {"top": {"ionisation_energy": 6.86, "electron_affinity": 2.82}, "bottom": {"ionisation_energy": 6.86, "electron_affinity": 2.82}, "gap": 4.04}, "one-shot HSE06": {"top": {"ionisation_energy": 7.61, "electron_affinity": 2.34}, "bottom": {"ionisation_energy": 7.61, "electron_affinity": 2.34}, "gap": 5.27}}, "the_crystal's_edges": {"r²SCAN+rVV10": {"top": {"ionisation_energy": 7.18, "electron_affinity": 2.91}, "bottom": {"ionisation_energy": 7.18, "electron_affinity": 2.91}, "gap": 4.27}, "one-shot HSE06": {"top": {"ionisation_energy": 7.94, "electron_affinity": 2.43}, "bottom": {"ionisation_energy": 7.94, "electron_affinity": 2.43}, "gap": 5.51}}}, "r²SCAN+rVV10_structure": {"about": "Coordinations are Hoppe's effective ones, with their weighted bond lengths. An anion's charge is Bader's, with its hydrogens'. A face's anions are those down to 1.2 Å under its outer layer of cations.", "space_group_within_0.05_A": "P2_1", "its_cut_leaves_two_like_faces": true, "the_crystal": {"coordination": 6.7, "bond_A": 2.128, "bader_charge_e": 2.66, "anions": ["4 O on 3 cations at 2.09 Å, -1.32 e", "4 O on 4 cations at 2.19 Å, -1.34 e"]}, "layers_of_cations_from_the_top": {"coordination": [5.7, 6.7, 6.7, 6.7, 5.6], "bond_A": [2.114, 2.126, 2.129, 2.126, 2.114], "bader_charge_e": [2.64, 2.66, 2.66, 2.66, 2.64]}, "spacings_between_them_A": [2.804, 2.841, 2.841, 2.804], "their_changes_from_the_crystal's_percent": [-1.2, 0.1, 0.1, -1.2], "each_face's_anions_and_any_foreign_ones_inside": {"top": ["2 O on 2 cations at 2.03 Å, -1.29 e", "4 O on 3 cations at 2.14 Å, -1.33 e", "2 O on 4 cations at 2.19 Å, -1.34 e"], "bottom": ["2 O on 2 cations at 2.03 Å, -1.29 e", "4 O on 3 cations at 2.14 Å, -1.33 e", "2 O on 4 cations at 2.19 Å, -1.34 e"]}, "cell_A": [[7.23, 0.0, 0.0], [3.262, 6.452, 0.0], [0.0, 0.0, 27.1]], "fractional_positions": {"O": "0.3498 0.5149 0.7417; 0.8498 0.0149 0.7417; 0.9619 0.4679 0.7311; 0.4619 0.9679 0.7311; 0.1165 0.0971 0.6872; 0.6165 0.5971 0.6872; 0.0750 0.7254 0.6747; 0.5750 0.2254 0.6747; 0.7055 0.8476 0.6384; 0.2055 0.3476 0.6384; 0.3289 0.8071 0.6258; 0.8289 0.3071 0.6258; 0.4637 0.4471 0.5839; 0.9637 0.9471 0.5838; 0.4276 0.0660 0.5716; 0.9276 0.5660 0.5716; 0.0533 0.1935 0.5336; 0.5533 0.6935 0.5336; 0.6730 0.1581 0.5203; 0.1730 0.6581 0.5203; 0.8095 0.7945 0.4797; 0.3095 0.2945 0.4797; 0.7740 0.4142 0.4665; 0.2740 0.9142 0.4665; 0.4014 0.5401 0.4284; 0.9014 0.0401 0.4284; 0.0204 0.5039 0.4162; 0.5204 0.0039 0.4162; 0.6604 0.6386 0.3742; 0.1604 0.1386 0.3742; 0.1199 0.7621 0.3616; 0.6199 0.2621 0.3616; 0.7422 0.8926 0.3253; 0.2422 0.3926 0.3253; 0.3705 0.8511 0.3129; 0.8705 0.3511 0.3129; 0.9996 0.0057 0.2689; 0.4996 0.5057 0.2689; 0.4526 0.1179 0.2583; 0.9526 0.6179 0.2583", "Hf": "0.7906 0.7926 0.7108; 0.2906 0.2926 0.7108; 0.3151 0.7774 0.7058; 0.8151 0.2774 0.7058; 0.1464 0.1190 0.6064; 0.6464 0.6190 0.6064; 0.6513 0.1308 0.6033; 0.1513 0.6308 0.6033; 0.4903 0.4688 0.5015; 0.9903 0.9688 0.5015; 0.9987 0.4773 0.4985; 0.4987 0.9773 0.4985; 0.8368 0.8163 0.3968; 0.3368 0.3163 0.3968; 0.3486 0.8212 0.3936; 0.8486 0.3212 0.3936; 0.1902 0.1524 0.2942; 0.6902 0.6524 0.2942; 0.6750 0.1770 0.2892; 0.1750 0.6770 0.2892"}}, "run_times": ["a crystal's r²SCAN+rVV10 relaxation in VASP, with steps from PET-MAD (12 atoms): 437 s on 8 vCPUs (AMD EPYC).", "a search of the faces with the learned potential PET-MAD, 2 runs (60 atoms): 165 to 308 s each on 16 vCPUs (AMD EPYC, Intel Xeon).", "a film's r²SCAN+rVV10 relaxation in VASP, with steps from PET-MAD, 3 runs (60 atoms): 568 to 674 s each on 16 vCPUs (AMD EPYC).", "relaxations with the learned potential PET-MAD (60 atoms): 41 s on 8 vCPUs (AMD EPYC).", "a film's single points in VASP, in r²SCAN+rVV10, r²SCAN, PBEsol and the LDA, with Bader's charges by critic2 (60 atoms): 780 s on 16 vCPUs (Intel Xeon).", "a film's one-shot HSE06 single point in VASP, after one in r²SCAN+rVV10 (60 atoms): 1,463 s on 16 vCPUs (AMD EPYC).", "a crystal's single points in VASP, in r²SCAN+rVV10, r²SCAN, PBEsol and the LDA, with Bader's charges by critic2, 2 runs (12 atoms): 237 to 302 s each on 8 vCPUs (AMD EPYC).", "a crystal's one-shot HSE06 single point in VASP, after one in r²SCAN+rVV10, 3 runs (12 atoms): 135 to 234 s each on 8 vCPUs (AMD EPYC).", "a crystal's r²SCAN+rVV10 relaxation in VASP, with steps from PET-MAD (12 atoms): 473 s on 16 vCPUs (AMD EPYC).", "a crystal's single points in VASP, in r²SCAN+rVV10, r²SCAN, PBEsol and the LDA, with Bader's charges by critic2 (12 atoms): 176 s on 16 vCPUs (AMD EPYC)."]}